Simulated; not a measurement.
{"formula": "SnS1.256O0.744", "space_group": "P-3m1", "property": "random alloy", "of": {"alloy": "Sn(S1-xOx)2", "x": 0.372}, "method": {"name": "r²SCAN+rVV10 on a special quasirandom cell of 117 atoms, at 0 K and without the entropy of mixing; the gap is HSE06's without spin–orbit coupling, self-consistent on one k-point, plus what a dense mesh adds in the end members, and with degenerate band edges averaged", "program": "The DFT code, and icet 4.0 for the arrangement", "known_error": "In our tests on 150 semiconductors to which it gave 1 to 4 eV, HSE06 missed the measured gap by 0.3 eV on average, and was up to about 1 eV too narrow in ionic ones."}, "notes": ["The distances are means over each shared site's 3 nearest atoms in the structure that is given, and leave out any bond that the cell has formed since."], "caution": "Some of these results are doubtful; see the notes after them.", "values": {"band_gap_eV": 2.75, "band_gap_with_spin_orbit_eV": 2.75, "gap_type": null, "bowing_at_this_x_eV": null, "end_members_gaps_in_this_structure_eV": {"SnS2": 2.32, "SnO2": 3.63}, "mixing_energy_meV_per_atom": 52.1, "interaction_parameter_eV_per_shared_site": 0.335, "formation_energy_eV_per_atom": -0.913, "density_g_per_cm3": 4.51, "volume_Å3_per_atom": 20.99, "volume_above_vegards_law_percent": 10.6, "mean_lengths_of_the_given_structures_bonds_Å": {"Sn–S": 2.55, "Sn–O": 2.13}}, "structure": {"cell": {"a": 3.458, "c": 6.084}, "sites": [["Sn", "1a", 0, 0, 0], [{"S": 0.628, "O": 0.372}, "2d", "1/3", "2/3", 0.2105]], "relaxed_in": "r²SCAN+rVV10", "starting_structure": "one between the relaxed SnS2 and SnO2, both begun in the structure of SnS2, which is a measured one from the Crystallography Open Database"}, "ground_state": {"method": "r²SCAN+rVV10", "program": "dft", "energy_above_hull_meV_per_atom": 141}, "notes_on_the_results": {"notes": ["The cell didn't keep the structure that is given, since its atoms lie 0.36 Å (rms) from their sites, so its values are those of a distorted form.", "The valence top has only 15% of its weight at Γ, unlike an end member's, so the gap counts as neither direct nor indirect. It may be narrower in a larger cell.", "The bowing has no value, since a band edge is unlike the end members'. Taken as they stand, the gaps would give 1.93 eV.", "That figure is of the gap at Γ, which is 2.93 eV in SnS2 and 3.68 in SnO2.", "Among measured and predicted phases the hull is of SnS2 (P-3m1) and SnO2 (P4_2/mnm), and lies 89 meV per atom below the end members in this structure, from which the mixing energy is taken.", "The structure is the supercell's average, in SnS2's symmetry, and the atoms lie up to 0.70 Å from its sites. A learned potential took the relaxation's first steps, and DFT finished it.", "The formation energy is relative to grey Sn, O₂ molecules and orthorhombic S₈."]}, "run_times": {"this_property": ["The learned potential PET-MAD, first guess at the structure, which DFT may not use, 2 runs (3 atoms): 9 to 12 s each on 4 vCPUs (Intel Xeon).", "r²SCAN+rVV10 single point, 2 runs (3 atoms): 8 s (108 k-points) and 10 s (144 k-points, spin-polarised) on 4 vCPUs (AMD EPYC 7R43).", "r²SCAN+rVV10 relaxation, 2 runs (3 atoms): 5 s (144 k-points, 7 steps) and 12 s (700 k-points, 4 steps) on 4 vCPUs (Intel Xeon).", "r²SCAN+rVV10 single point with band energies, 3 runs (3 atoms, 196 k-points): from 3 s (bands at 15 k-points) to 5 s (bands at 127 k-points) on 4 vCPUs (Intel Xeon 6975P-C), summing to 12 s.", "r²SCAN+rVV10+SOC single point with band energies (3 atoms, 108 k-points, bands at 12 k-points): 4 s on 4 vCPUs (Intel Xeon 6975P-C).", "r²SCAN+rVV10 single point, 4 runs (3 atoms): from 6 s (240 k-points, spin-polarised) to 9 s (312 k-points) on 4 vCPUs (Intel Xeon), summing to 27 s.", "r²SCAN+rVV10 relaxation, 5 runs (3 atoms): from 5 s (240 k-points, 2 steps) to 8 s (240 k-points, 7 steps) on 4 vCPUs (Intel Xeon), summing to 32 s.", "r²SCAN+rVV10 relaxation (117 atoms, 2×2×2 k-mesh, 8 steps): 3.2 min on 16 vCPUs (Intel Xeon).", "r²SCAN+rVV10 single point with band energies, 4 runs (3 atoms): from 4 s (39 k-points, bands at 4 k-points) to 6 s (240 k-points, bands at 193 k-points) on 4 vCPUs (Intel Xeon), summing to 20 s.", "r²SCAN+rVV10 single point with band energies (117 atoms, 1 k-point, bands at 10 k-points): 2.8 min on 16 vCPUs (Intel Xeon).", "The learned potential PET-MAD, relaxations of the shaken end members, with the choice of their supercell (117 atoms): 42 s on 4 vCPUs (Intel Xeon).", "HSE06 single point with band energies, 4 runs (3 atoms, bands at 4 k-points): from 5 s (240 k-points) to 10 s (39 k-points) on 16 vCPUs (Intel Xeon), summing to 29 s.", "icet and the learned potential PET-MAD, search for a special quasirandom structure, and its relaxation to start DFT from (117 atoms): 98 s on 4 vCPUs (Intel Xeon).", "r²SCAN+rVV10+SOC single point with band energies, 2 runs (3 atoms, 39 k-points, bands at 4 k-points): 6 to 8 s each on 4 vCPUs (Intel Xeon).", "HSE06 single point with unfolded bands (117 atoms, 1 k-point, bands at 3 k-points): 39 min on 32 vCPUs (Intel Xeon).", "Together these used 23 vCPU-hours.", "Of these, the runs added for a random alloy's supercell (methods run: a learned potential, r²SCAN+rVV10, HSE06, r²SCAN+rVV10+SOC) used 23 vCPU-hours.", "A calculation may also rest on runs that weren't added for it.", "Its runs, timed or not, include those on its pure end members."]}}